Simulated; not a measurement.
{"formula": "MgPtSb", "space_group": "F-43m", "property": "phonon-limited electrical resistivity", "method": {"name": "Harmonic phonons and their coupling to the electrons by linear response in PBEsol, with spin–orbit coupling, and then the Boltzmann equation, whose result our own script scales to the converged plasma energy", "program": "dft", "known_error": "In our tests on 16 heavy metals it gave 0.6 to 1.3 times the measured resistivities, and typically 0.85 times."}, "notes": ["The mesh of phonons stands for a supercell 13 Å wide. The electrons' smearing of 0.4 eV, with which the phonons were calculated, can hide a weak charge-density wave. For the sums over the Fermi surface, the phonons and their coupling were interpolated onto a much denser mesh.", "The wire is a square one along an edge of the cubic cell, whose walls scatter every electron diffusely. Wires in other directions may differ: in our two tests on cubic metals, they gave up to 7% more in NiAl, and about twice as much in ReO₃.", "In our tests on 19 superconductors, which were without spin–orbit coupling, λ in PBEsol missed the value inferred from experiment by a factor of 1.4 on average.", "It's in PBEsol since the DFT code's linear response in r²SCAN doesn't take spin–orbit coupling."], "caution": "Some of these results are doubtful; see the notes after them.", "values": {"resistivity_300K_microohm_cm": 13, "resistivity_rise_300K_percent_per_K": 0.35, "resistivity_77K_microohm_cm": 2.4, "resistivity_of_8nm_wire_along_best_of_three_axes_300K_microohm_cm": 25, "current_weighted_mean_free_path_300K_nm": 10, "drude_lifetime_300K_fs": 12, "electronic_thermal_conductivity_by_wiedemann_franz_300K_W_per_m_K": 57, "plasma_energy_eV": 5.7, "root_mean_square_fermi_speed_1e6_m_per_s": 0.8, "states_of_both_spins_at_fermi_level_per_eV_per_atom": 0.4, "electron_phonon_coupling_lambda": 0.36, "transport_electron_phonon_coupling": 0.36, "phonon_energy_below_which_half_of_the_transport_coupling_lies_meV": 12, "phonon_energy_below_which_half_of_the_resistivity_at_77K_lies_meV": 9.6}, "structure": {"cell": {"a": 6.293}, "sites": [["Mg", "4a", 0, 0, 0], ["Pt", "4c", 0.25, 0.25, 0.25], ["Sb", "4b", 0.5, 0.5, 0.5]], "relaxed_in": "r²SCAN", "starting_structure": "a calculated one from the Materials Project"}, "ground_state": {"method": "r²SCAN", "program": "dft", "energy_above_hull_meV_per_atom": 0, "magnetic_order": "none"}, "notes_on_the_results": {"notes": ["The values aren't for the structure given, but for the one to which it relaxes again in PBEsol without spin–orbit coupling, where its volume is 0.8% smaller.", "In μΩ cm, the resistivity is 1207 times the transport coupling, λ_tr, over the square of the plasma energy in eV, times 0.97 for how fully 300 K excites the phonons, and times 1.00 for the rest: the current favours the states that scatter least, and the bands change within kT of the Fermi level. The rise with temperature and the value at 77 K are by Ziman's formula, which at 77 K lay 10 to 80% above the full Boltzmann equation in our tests.", "The mean free path isn't scaled to the converged plasma energy, and its convergence with the mesh for the Fermi surface wasn't checked. With an eighth of the points on the mesh for the Fermi surface, the resistivity comes out within 1%, and the wire's differs by 2%. The full mesh's density of states is within 3% of the converged one. The phonons' own mesh wasn't refined. The phonons were calculated directly at none of the wavevectors that would double the primitive cell, so an instability there could be missed."]}, "run_times": {"this_property": ["PBEsol single point (3 atoms, 5×5×5 k-mesh): 6 s on 4 vCPUs (AMD EPYC).", "PBEsol relaxation, 2 runs (3 atoms, 4 steps): 9 s (9×9×9 k-mesh) and 12 s (15×15×15 k-mesh) on 4 vCPUs (AMD EPYC).", "PBEsol+SOC DFPT electron–phonon coupling with its ground state, Boltzmann resistivity and Eliashberg equations (3 atoms, 9×9×9 k-mesh, 3×3×3 q-mesh, 22×22×22 fine k- and q-mesh): 11 min on 60 vCPUs (AMD EPYC).", "Together these used 11 vCPU-hours."]}}